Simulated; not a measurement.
{"formula": "C16H32Cl2Ga2N2O2", "space_group": "P-1", "property": "band gap", "method": {"name": "HSE06, without phonons or spin–orbit coupling, but for the values that name the coupling", "program": "dft", "known_error": ""}, "notes": ["Coordinates of k are in the reciprocal axes of the conventional cell."], "structure": {"cell": {"a": 6.752, "b": 7.148, "c": 11.464, "alpha": 81.4, "beta": 87.57, "gamma": 76.3}, "sites": [["N", "2i", 0.071, 0.2333, 0.439], ["H", "2i", 0.0595, 0.7699, 0.1214], ["H", "2i", 0.0849, 0.8617, 0.4103], ["H", "2i", 0.1374, 0.3417, 0.7211], ["H", "2i", 0.1448, 0.271, 0.0624], ["H", "2i", 0.1739, 0.0181, 0.5769], ["H", "2i", 0.2119, 0.2145, 0.4005], ["H", "2i", 0.1565, 0.839, 0.7532], ["H", "2i", 0.1539, 0.8657, 0.9034], ["H", "2i", 0.2602, 0.5906, 0.0698], ["H", "2i", 0.2778, 0.5609, 0.462], ["H", "2i", 0.3135, 0.7341, 0.1717], ["H", "2i", 0.3515, 0.2625, 0.9606], ["H", "2i", 0.2307, 0.6317, 0.8604], ["H", "2i", 0.2954, 0.0449, 0.0329], ["H", "2i", 0.3426, 0.7006, 0.5617], ["H", "2i", 0.3726, 0.4463, 0.6031], ["Ga", "2i", 0.4822, 0.1857, 0.1745], ["C", "2i", 0.0165, 0.4682, 0.6935], ["C", "2i", 0.0325, 0.0792, 0.528], ["C", "2i", 0.0652, 0.6076, 0.6036], ["C", "2i", 0.1688, 0.5122, 0.2464], ["C", "2i", 0.1997, 0.6616, 0.1462], ["C", "2i", 0.2999, 0.1929, 0.0441], ["C", "2i", 0.2768, 0.5768, 0.5554], ["C", "2i", 0.2371, 0.784, 0.8362], ["O", "2i", 0.3205, 0.3664, 0.2763], ["Cl", "2i", 0.4772, 0.9236, 0.316]], "relaxed_in": "r²SCAN+rVV10", "starting_structure": "a measured one from the Crystallography Open Database"}, "values": {"band_gap_eV": 3.89, "gap_type": "indirect", "valence_top_at": "zone-boundary point k = (0.5, 0, 0)", "conduction_bottom_at": "zone-boundary point k = (0.5, 0.5, 0.5)", "least_direct_gap_eV": 4.0, "least_direct_gap_at": "zone-boundary point k = (0.5, 0.5, 0.5)", "band_gap_with_spin_orbit_eV": 3.89}, "ground_state": {"method": "r²SCAN+rVV10", "program": "dft", "energy_above_hull_meV_per_atom": 143, "band_gap_eV": 3.09, "magnetic_order": "none"}, "notes_on_the_results": {"notes": ["Spin–orbit coupling doesn't change the gap in r²SCAN on this structure, and so is taken not to change HSE06's.", "The remaining notes are on the crystal's structure and ground state.", "Its volume ends 7% smaller than in the measured structure from which it began. The calculation leaves out thermal and zero-point expansion."]}, "run_times": {"this_property": ["HSE06 single point with band energies (56 atoms, 12 k-points, bands at 6 k-points): 20 s on 16 vCPUs (AMD EPYC).", "r²SCAN single point, 2 runs (56 atoms): 7 s (18 k-points) and 27 s (90 k-points) on 16 vCPUs (AMD EPYC).", "r²SCAN single point with band energies, 2 runs (56 atoms, 18 k-points): 15 s (bands at 38 k-points) and 19 s (bands at 104 k-points) on 16 vCPUs (AMD EPYC).", "r²SCAN+SOC single point with band energies (56 atoms, 18 k-points, with a search for the band edges over many further k-points): 27 s on 16 vCPUs (AMD EPYC).", "Together these used 31 vCPU-minutes.", "Of these, the runs added for a study of the band edges with spin–orbit coupling (methods run: r²SCAN, r²SCAN+SOC) used 25 vCPU-minutes.", "A calculation may also rest on runs that weren't added for it."]}}